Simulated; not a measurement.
{"formula": "Rb2Ag4S3", "space_group": "C2/m", "property": "point defect", "of": {"defect": "S vacancy", "site": ["S", "4i", 0.0324, 0, 0.7742]}, "method": {"name": "r²SCAN supercell at one k-point, searched from several starting structures in PBEsol, corrected for its size, and set against HSE06's band edges", "program": "VASP 6.6.1, with our DFT code for the band edges and the permittivity, and pydefect 0.10.1 for the correction", "known_error": "Seven anion vacancies' levels were 0.6 eV from measured ones on average; formation energies were 0.5 eV off for Schottky and Frenkel pairs, nearly all in halides, and a like calculation of neutral oxygen vacancies was 0.8 eV off."}, "notes": ["The remaining notes are on the crystal's structure and ground state.", "r²SCAN puts Cu's and Ag's filled d levels too high, so such a compound's gap is typically 0.6 to 1.1 eV too narrow, and can close."], "caution": "Some of these results are doubtful; see the notes after them.", "structure": {"cell": {"a": 18.093, "b": 4.3, "c": 11.851, "beta": 108.39}, "sites": [["Rb", "4i", 0.1688, 0, 0.3407], ["Rb", "4i", 0.3113, 0, 0.1581], ["Ag", "4i", 0.0841, 0, 0.5833], ["Ag", "4i", 0.0873, 0, 0.0079], ["Ag", "4i", 0.4813, 0, 0.8688], ["Ag", "4i", 0.4882, 0, 0.6258], ["S", "4i", 0.0324, 0, 0.7742], ["S", "4i", 0.347, 0, 0.8929], ["S", "4i", 0.3614, 0, 0.4596]], "relaxed_in": "r²SCAN", "starting_structure": "a calculated one from the Materials Project"}, "values": {"host_band_gap_eV": 0.94, "stable_charges": [2, 0], "further_charges_may_be_stable": true, "transition_levels": [{"charges": "+2/0", "above_valence_band_eV": 0.4, "below_conduction_band_eV": 0.53}], "formation_energy_with_fermi_level_at_valence_band_top_eV": {"+2": 0.76, "+1": 1.18, "0": 1.57}, "formation_energy_with_fermi_level_in_mid_gap_eV": 1.57, "growth_for_these_energies": {"favours_the_defect": "most", "chemical_potentials_from_elements_at_0_K_eV": {"S": -0.6}, "in_equilibrium_with": ["elemental Ag", "solid RbAgS from Alexandria", "solid RbAg₅S₃ from the Materials Project"]}, "opposite_growth": {"chemical_potentials_from_elements_at_0_K_eV": {"S": -0.27}, "in_equilibrium_with": ["solid RbAgS from Alexandria", "solid RbAg₅S₃ from the Materials Project", "solid Rb₂S₃ from the Materials Project"], "adds_to_formation_energy_eV": 0.33}, "capture_of_a_carrier": {"charge_before": 2, "captures": "electron", "zero_phonon_line_eV": 0.52, "relaxation_energy_eV": 0.72, "mean_phonon_energy_meV": 12, "huang_rhys_factor": 58.3, "classical_barrier_to_nonradiative_capture_eV": 0.01, "emission_peak_if_radiative_eV": null, "emission_width_at_300_K_eV": null}}, "ground_state": {"method": "r²SCAN", "program": "our DFT code", "energy_above_hull_meV_per_atom": 1, "magnetic_order": "none"}, "notes_on_the_results": {"notes": ["Charges from +2 to 0 were calculated, in a supercell of 54 atoms whose images lie 11.1 Å apart. There, at one mean-value k-point, away from Γ, VASP relaxed eight defect structures with PBEsol, and then, with r²SCAN, the best at each charge that the defect held. A relaxation stops, often at its first step in the second functional, once it is predicted to gain under 4 meV more in the first or 8 meV in the second, and that gain is counted. One that runs out of steps may have up to 50 meV left. The size correction (after Kumagai and Oba) uses a static permittivity of 8 to 22 by axis, from our DFT code's perturbation theory with r²SCAN. That functional gives this crystal a direct gap of only 0.44 eV, so the permittivity is a rough one, from a coarse k-mesh that avoids the points of high symmetry. Of three sites it is on the one that is lowest at a charge of +2, by 0.24 and 0.38 eV in PBEsol. Its other charges were started only there, and on another site its levels may differ.", "Aligned by the mean electrostatic potential, HSE06's valence-band top lies 0.42 eV below r²SCAN's, and its conduction-band bottom 0.10 eV above r²SCAN's, whose gap is 0.42 eV with the supercell's settings. Unless it is said below, a deep level stays put while those edges move, so its depth changes by that edge's shift.", "The level (+2/0) takes more than one electron at once, but there the charge +1 lies 0.01 eV higher, so near that a negative U isn't shown.", "At a charge of +2, its 6 nearest Ag (at first 2.63 to 2.73 Å away) move by up to 0.6 Å outwards. At a charge of 0, its 6 nearest Ag (at first 2.63 to 2.73 Å away) move by up to 0.2 Å inwards.", "These energies put the crystal 1 meV per atom above its competing phases of other formulas, which is within the functional's error, so it is taken as level with them, which narrows the chemical potentials' range or fixes them.", "At a charge of +2 the defect can capture an electron from the conduction-band bottom, which frees 0.52 eV. The atoms then move, by 14.9 amu^½ Å in mass-weighted distance, and give 0.72 eV to phonons, which is more than that, so it gives off no light. Of that relaxation, 0.18 eV is the correction for the cell's size, mostly for the ions' polarisation beyond it. The motion and its forces are only those within the cell. By the forces that set off that motion, the phonons' mean energy is 12 meV, and so the Huang–Rhys factor is 58. The two states' parabolas cross 0.01 eV up, which is the classical barrier to capture without light. Any error in HSE06's gap passes into these energies. This capture is at the level (+2/+1), 0.41 eV above the valence-band top and 0.52 eV below the conduction-band bottom. That isn't among the levels above, since the state at a charge of +1 misses being stable by 0.01 eV where it comes nearest. In that state, with one unpaired electron, its 6 nearest Ag (at first 2.63 to 2.73 Å away) move by up to 0.1 Å outwards and 0.1 Å inwards. Stiff modes rule the phonons' mean energy, so the Huang–Rhys factor is a lower bound. In our tests in GaN, this method's emission peaks were 0.15 to 0.9 eV too low.", "No run was made at a negative charge, since the search stops where PBEsol shows no level of the defect's own for more electrons, so such a state isn't ruled out. Not every starting structure settled in the search for a distortion that traps an electron at a charge of +2, so a lower state at a charge of +1 may have been missed.", "The level (+2/0) lies inside r²SCAN's own valence band, and would leave the gap if it moved with that edge to HSE06's."]}, "run_times": {"this_property": ["Our DFT code, r²SCAN single point (18 atoms, 24 k-points): 15 s on 4 vCPUs (AMD EPYC).", "Our DFT code, HSE06 single point, 2 runs (18 atoms, 60 k-points): 3.3 to 4.1 min each on 32 vCPUs (AMD EPYC).", "Our DFT code, r²SCAN single point with band energies (18 atoms, 60 k-points, bands at 4 k-points): 25 s on 4 vCPUs (AMD EPYC).", "Our DFT code, r²SCAN DFPT permittivity and Born charges with their ground state (18 atoms, 25 k-points): 4.7 min on 16 vCPUs (AMD EPYC).", "Our DFT code, r²SCAN DFPT Γ-point phonons with their ground state (18 atoms, 25 k-points): 23 min on 16 vCPUs (AMD EPYC).", "pydefect, finite-size charge corrections, 10 runs: 2 to 3 s each on 4 vCPUs (AMD EPYC), summing to 27 s.", "Its runs, timed or not, include those on the perfect crystal, and any on an element, but not those behind its hull of competing phases."]}}